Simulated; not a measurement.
{"formula": "Sc6RhAs2", "space_group": "P-62m", "property": "a calculation that gave no result", "of": {"calculation": "magnetocrystalline anisotropy", "settings": {"functional": "r2SCAN", "self-consistent": false}}, "method": {"name": "magnetocrystalline anisotropy, for the crystal as relaxed in r²SCAN", "program": "dft"}, "notes": ["The remaining notes are on the crystal's structure and ground state.", "r²SCAN can give a metal moments that are too large, or that the real one lacks, and can choose the wrong order."], "structure": {"cell": {"a": 7.389, "c": 3.842}, "sites": [["Sc", "3f", 0.4084, 0, 0], ["Sc", "3g", 0.7504, 0, 0.5], ["Rh", "1a", 0, 0, 0], ["As", "2d", "1/3", "2/3", 0.5]], "relaxed_in": "r²SCAN", "starting_structure": "a calculated one from the Alexandria database"}, "ground_state": {"method": "r²SCAN", "program": "dft", "energy_above_hull_meV_per_atom": 21, "magnetic_order": "ferromagnetic"}, "notes_on_the_results": {"notes": ["The anisotropy is not settled, since the spins' response to spin–orbit coupling could not be solved."]}, "run_times": {"this_calculation": ["r²SCAN single point with force-theorem magnetic anisotropy, stopped by an error (9 atoms, 250 k-points, spin-polarised): 38 s on 16 vCPUs (AMD EPYC)."]}}